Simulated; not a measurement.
{"formula": "BiCuPdTe3", "space_group": "P2_12_12_1", "property": "refractive index and optical absorption", "method": {"name": "r²SCAN+rVV10 by independent particles, moved to HSE06's gap, without excitons, local fields, phonons or spin–orbit coupling", "program": "dft", "known_error": "In our tests on 54 crystals with direct gaps over 1.2 eV, it missed the refractive index measured below the gap by 3% on average, while Abbe numbers were about a quarter too high, and absorption near the edge was often only half the measured."}, "notes": ["If p, d or f levels of Bi and Te form a band edge, spin–orbit coupling mixes them, which can brighten a weak or forbidden transition, though not one that parity forbids.", "The onsets share the error of HSE06's gap. In our tests on nine compounds of Pd, Pt or Ir without moments, none an oxide, fluoride or chloride, HSE06 missed the measured gap by 0.3 eV on average, either way.", "Coordinates of k are in the reciprocal axes of the conventional cell.", "The remaining notes are on the crystal's structure and ground state.", "The ground state's band edges weren't searched for again with spin–orbit coupling, so its gap with that may be too wide. The ground state's two gaps alone don't show whether spin–orbit coupling has inverted the bands.", "r²SCAN+rVV10 puts Cu's and Ag's filled d levels too high, so such a compound's gap is typically 0.6 to 1.1 eV too narrow, and can close.", "With spin–orbit coupling a gap in r²SCAN+rVV10 is usually too narrow, unless the bands are inverted, so it needn't be nearer the real one than the gap without."], "caution": "Some of these results are doubtful; see the notes after them.", "values": {"refractive_index_at_long_wavelengths": 5.15, "electronic_permittivity": 26.5, "refractive_index_at_589_nm": 4.09, "refractive_index_at_589_nm_by_polarisation": {"along a": 4.25, "along b": 4.04, "along c": 3.98}, "birefringence_at_long_wavelengths": 0.341, "birefringence_at_589_nm": 0.274, "abbe_number": null, "onset_of_direct_absorption_at_1_per_μm_eV": 0.92, "onset_above_band_gap_eV": 0.27, "onset_of_direct_absorption_at_10_per_μm_eV": 1.02, "direct_absorption_at_589_nm_per_μm": 78, "efficiency_of_an_ideal_solar_cell_0.5_μm_thick_by_direct_absorption_percent": 17.9}, "structure": {"cell": {"a": 5.265, "b": 8.481, "c": 14.437}, "sites": [["Bi", "4a", 0.1273, 0.1084, 0.141], ["Cu", "4a", 0.0365, 0.0989, 0.4429], ["Pd", "4a", 0.0011, 0.6425, 0.752], ["Te", "4a", 0.2286, 0.1541, 0.9114], ["Te", "4a", 0.2373, 0.64, 0.9144], ["Te", "4a", 0.2442, 0.6066, 0.2005]], "relaxed_in": "r²SCAN+rVV10", "starting_structure": "a calculated one from the Open Quantum Materials Database"}, "ground_state": {"method": "r²SCAN+rVV10", "program": "dft", "energy_above_hull_meV_per_atom": 41, "magnetic_order": "none"}, "notes_on_the_results": {"notes": ["Every transition is moved up by 0.33 eV, which makes the least direct gap 0.90 eV, as in HSE06. The band gap in HSE06 is 0.65 eV, and without phonons nothing is absorbed between the two.", "The transition across r²SCAN+rVV10's least direct gap, at a point near k = (0, 0, 0.43), is weak: its Kane energy 2|p|²/m is 0.54 eV, as a mean over polarisations (1.6 along a, 0.01 along b and 0.00 along c). The first transition at that point whose mean Kane energy is 1 eV or more lies 0.09 eV higher.", "The polarisations' onsets lie close together: their spread, from where one reaches 1 per μm to where all do, is 0.03 eV.", "Up to 8 eV, the mean ε₂, smoothed by 0.1 eV, has a peak of 33 at 1.5 eV.", "Light of 589 nm lies above the direct gap, so the index there is the real part of a complex one, which we haven't tested and which can change fast with the wavelength. The mean index doesn't rise from 656 nm to 486, where it is 5.09 and 3.17, so it has no Abbe number.", "Sunlight (AM1.5G) offers 61.1 mA/cm² above the band gap of 0.65 eV, of which a film 500 nm thick on a mirror, with no reflection at its front, absorbs 51.8 by direct transitions. With only the radiative loss of a perfect absorber with that gap, a film's efficiency would be 17.9%.", "Spin–orbit coupling, which is left out, narrows the least direct gap by 0.33 eV, and may move the onsets by as much. A solar cell's efficiency could be far from this one.", "Spin–orbit coupling may invert these bands, which would make this spectrum's edge false."]}, "run_times": {"this_property": ["HSE06 single point with band energies (24 atoms, 30 k-points, bands at 14 k-points): 1.8 min on 32 vCPUs (Intel Xeon).", "HSE06 single point (24 atoms, 30 k-points): 90 s on 32 vCPUs (Intel Xeon).", "r²SCAN+rVV10 single point with independent-particle optics (24 atoms, 60 k-points, 30-point k-mesh for the optics, 336 bands, k·p interpolation between the k-points): 2.1 min on 16 vCPUs (Intel Xeon).", "r²SCAN+rVV10 single point with independent-particle optics (24 atoms, 60 k-points, 1 k-point for the optics, 57 empty bands): 50 s on 16 vCPUs (AMD EPYC).", "Together these used 2.5 vCPU-hours."]}}